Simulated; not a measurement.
{"formula": "Ba4TiN4", "space_group": "P-1", "property": "refractive index and optical absorption", "method": {"name": "r²SCAN by independent particles, moved to HSE06's gap, without excitons, local fields, phonons or spin–orbit coupling", "program": "dft", "known_error": "In our tests on 54 crystals with direct gaps over 1.2 eV, it missed the refractive index measured below the gap by 3% on average, while Abbe numbers were about a quarter too high, and absorption near the edge was often only half the measured."}, "notes": ["The onsets share the error of HSE06's gap. In our tests on 150 semiconductors to which it gave 1 to 4 eV, HSE06 missed the measured gap by 0.3 eV on average, and was up to about 1 eV too narrow in ionic ones.", "Coordinates of k are in the reciprocal axes of the conventional cell.", "The remaining notes are on the crystal's structure and ground state.", "The gap in r²SCAN is typically 20 to 30% too narrow, by our tests."], "caution": "Some of these results are doubtful; see the notes after them.", "structure": {"cell": {"a": 6.716, "b": 6.79, "c": 9.646, "alpha": 72.2, "beta": 79.42, "gamma": 66}, "sites": [["Ba", "2i", 0.2114, 0.005, 0.0617], ["Ba", "2i", 0.2471, 0.7304, 0.4604], ["Ba", "2i", 0.2697, 0.0766, 0.6542], ["Ba", "2i", 0.2914, 0.5245, 0.8797], ["Ti", "2i", 0.2312, 0.3381, 0.2562], ["N", "2i", 0.035, 0.1746, 0.3177], ["N", "2i", 0.0755, 0.6388, 0.1373], ["N", "2i", 0.4004, 0.3141, 0.4113], ["N", "2i", 0.4591, 0.1807, 0.1267]], "relaxed_in": "r²SCAN", "starting_structure": "a calculated one from the Materials Project"}, "values": {"refractive_index_at_long_wavelengths": 2.6, "electronic_permittivity": 6.74, "refractive_index_at_589_nm": 3.02, "refractive_index_at_589_nm_by_polarisation": {"at 36° from c": 2.83, "at 41° from b": 2.92, "at 45° from a": 3.28}, "birefringence_at_long_wavelengths": 0.146, "birefringence_at_589_nm": 0.453, "abbe_number": null, "onset_of_direct_absorption_at_1_per_μm_eV": 1.86, "onset_above_band_gap_eV": 0.19, "onset_of_direct_absorption_at_10_per_μm_eV": 2.7, "direct_absorption_at_589_nm_per_μm": 2.0, "efficiency_of_an_ideal_solar_cell_0.5_μm_thick_by_direct_absorption_percent": 23.5}, "ground_state": {"method": "r²SCAN", "program": "dft", "energy_above_hull_meV_per_atom": 44, "magnetic_order": "none"}, "notes_on_the_results": {"notes": ["Every transition is moved up by 0.53 eV, which makes the least direct gap 1.69 eV, as in HSE06. The band gap in HSE06 is 1.67 eV, and without phonons nothing is absorbed between the two.", "The transition across r²SCAN's least direct gap, at the zone-boundary point k = (0.5, 0.5, 0), is weak: its Kane energy 2|p|²/m is 0.24 eV, as a mean over polarisations. The first transition at that point whose mean Kane energy is 1 eV or more lies 2.33 eV higher.", "Some polarisation reaches 1 per μm at 1.71 eV, and at 2.20 eV all of them do, a spread of 0.50 eV. The first polarisation lies at 47° from c and the last at 29° from c, 71° apart.", "Up to 9 eV, the mean ε₂, smoothed, has a peak of 7.3 at 5.1 eV.", "Light of 589 nm lies above the direct gap, so the index there is the real part of a complex one, which we haven't tested and which can change fast with the wavelength. The mean index rises by 0.1707 from 656 to 486 nm, for an Abbe number of 11.9, which doesn't count, since the crystal absorbs at or near those wavelengths.", "Sunlight (AM1.5G) offers 23.4 mA/cm² above the band gap of 1.67 eV, of which a film 500 nm thick on a mirror, with no reflection at its front, absorbs 18.7. With only the radiative loss of a perfect absorber with that gap, a film's efficiency would be 23.5%."]}, "run_times": {"this_property": ["HSE06 single point with band energies (18 atoms, 48 k-points, bands at 5 k-points): 34 s on 32 vCPUs (AMD EPYC).", "r²SCAN single point with independent-particle optics, 2 runs (18 atoms, 60 k-points): 19 s (1 k-point for the optics, 76 empty bands) and 6.8 min (123 empty bands) on 16 vCPUs (AMD EPYC).", "Together these used 2.2 vCPU-hours."]}}